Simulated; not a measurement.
{"series": "recombinative desorption, as the site's atoms change (reaction: I* + H* → HI(g); crystal: Si; face: (111)-2×2 with adatoms; cover of the other sites: none; site: an adatom and the nearest rest atom)", "what_changes": "the site's atoms", "about": "These values are gathered from the members' own records, and the series may have further members that aren't given here. A pair of members is compared in the methods that have both. The methods disagree on it if two put it in opposite orders, each by more than any stated margin, and it's otherwise too close to tell if one is within that margin. Signs are counted likewise. A percentage is null where the mean size is within the margin. Agreement between methods doesn't show that they're right.", "quantities": [{"quantity": "the largest rise on the whole way from the reactants to the products, any desorption included, in eV", "methods_and_checks": ["Plane-wave PAW DFT on slabs in the DFT code, with no zero-point terms. A learned potential proposed the structures, r²SCAN+rVV10 converged them, and any other method is a single point on those. This sort of step missed our check against measurements. Against 6 measured barriers to the desorption of H₂ from Si, Ge and diamond, and of HCl and HBr from Ge, with zero-point terms added and the lowest of our mechanisms for each, r²SCAN+rVV10 was off by 0.33 eV on average (15% of their mean size), and too high in 4. On the same structures the error was 0.34 eV (15%) in HSE06-D3(BJ), 0.43 eV (19%) in rev-vdW-DF2, 0.49 eV (21%) in RPBE. Of 8 differences over 0.3 eV between those cases, r²SCAN+rVV10 had the right sign in 8, and was off by 0.63 eV (39%) on average. Most of the references rest on desorption peaks with an assumed prefactor, and are uncertain by about 15%. The largest misses, on diamond, are each for one mechanism. RPBE has no dispersion term, so can put a state that dispersion binds, as it does a large adsorbed molecule, far too high. The methods' agreement is therefore also counted without it."], "members": [{"member": "at an adatom and the nearest rest atom (Ge–I and Ge–H)", "note": "No saddle was found.", "r²SCAN+rVV10": 1.94, "HSE06-D3(BJ)": 2.08, "rev-vdW-DF2": 1.65, "RPBE": 1.44}, {"member": "at an adatom and the nearest rest atom (Si–I and Ge–H)", "note": "No saddle was found.", "r²SCAN+rVV10": 2.27, "HSE06-D3(BJ)": 2.43, "rev-vdW-DF2": 1.97, "RPBE": 1.76}, {"member": "at an adatom and the nearest rest atom (Si–I and Si–H)", "note": "No saddle was found.", "r²SCAN+rVV10": 2.73, "HSE06-D3(BJ)": 2.86, "rev-vdW-DF2": 2.47, "RPBE": 2.26}], "agreement": {"margin": 0.03, "all methods but RPBE": {"on_each_member's_sign": {"agree": 3, "disagree": 0}, "on_each_pair's_order": {"agree": 3, "disagree": 0}}, "all methods": {"on_each_member's_sign": {"agree": 3, "disagree": 0}, "on_each_pair's_order": {"agree": 3, "disagree": 0}}, "HSE06-D3(BJ) against r²SCAN+rVV10": {"on_each_member's_sign": {"agree": 3, "disagree": 0}, "on_each_pair's_order": {"agree": 3, "disagree": 0}, "mean_difference": 0.143, "mean_absolute_difference_as_percent_of_the_mean_size": 6.2, "mean_absolute_difference_in_changes_between_members_as_percent_of_their_mean_size": 3.8}, "rev-vdW-DF2 against r²SCAN+rVV10": {"on_each_member's_sign": {"agree": 3, "disagree": 0}, "on_each_pair's_order": {"agree": 3, "disagree": 0}, "mean_difference": -0.283, "mean_absolute_difference_as_percent_of_the_mean_size": 12.2, "mean_absolute_difference_in_changes_between_members_as_percent_of_their_mean_size": 5.1}, "RPBE against r²SCAN+rVV10": {"on_each_member's_sign": {"agree": 3, "disagree": 0}, "on_each_pair's_order": {"agree": 3, "disagree": 0}, "mean_difference": -0.493, "mean_absolute_difference_as_percent_of_the_mean_size": 21.3, "mean_absolute_difference_in_changes_between_members_as_percent_of_their_mean_size": 5.1}}}, {"quantity": "the reaction energy, in eV", "methods_and_checks": ["Plane-wave PAW DFT on slabs in the DFT code, with no zero-point terms. A learned potential proposed the structures, r²SCAN+rVV10 converged them, and any other method is a single point on those. This sort of step missed our check against measurements. Against 6 measured barriers to the desorption of H₂ from Si, Ge and diamond, and of HCl and HBr from Ge, with zero-point terms added and the lowest of our mechanisms for each, r²SCAN+rVV10 was off by 0.33 eV on average (15% of their mean size), and too high in 4. On the same structures the error was 0.34 eV (15%) in HSE06-D3(BJ), 0.43 eV (19%) in rev-vdW-DF2, 0.49 eV (21%) in RPBE. Of 8 differences over 0.3 eV between those cases, r²SCAN+rVV10 had the right sign in 8, and was off by 0.63 eV (39%) on average. Most of the references rest on desorption peaks with an assumed prefactor, and are uncertain by about 15%. The largest misses, on diamond, are each for one mechanism. RPBE has no dispersion term, so can put a state that dispersion binds, as it does a large adsorbed molecule, far too high. The methods' agreement is therefore also counted without it."], "members": [{"member": "at an adatom and the nearest rest atom (Ge–I and Ge–H)", "r²SCAN+rVV10": 1.94, "HSE06-D3(BJ)": 2.08, "rev-vdW-DF2": 1.65, "RPBE": 1.44}, {"member": "at an adatom and the nearest rest atom (Si–I and Ge–H)", "r²SCAN+rVV10": 2.27, "HSE06-D3(BJ)": 2.43, "rev-vdW-DF2": 1.97, "RPBE": 1.76}, {"member": "at an adatom and the nearest rest atom (Si–I and Si–H)", "r²SCAN+rVV10": 2.73, "HSE06-D3(BJ)": 2.86, "rev-vdW-DF2": 2.47, "RPBE": 2.26}], "agreement": {"margin": 0.03, "all methods but RPBE": {"on_each_member's_sign": {"agree": 3, "disagree": 0}, "on_each_pair's_order": {"agree": 3, "disagree": 0}}, "all methods": {"on_each_member's_sign": {"agree": 3, "disagree": 0}, "on_each_pair's_order": {"agree": 3, "disagree": 0}}, "HSE06-D3(BJ) against r²SCAN+rVV10": {"on_each_member's_sign": {"agree": 3, "disagree": 0}, "on_each_pair's_order": {"agree": 3, "disagree": 0}, "mean_difference": 0.143, "mean_absolute_difference_as_percent_of_the_mean_size": 6.2, "mean_absolute_difference_in_changes_between_members_as_percent_of_their_mean_size": 3.8}, "rev-vdW-DF2 against r²SCAN+rVV10": {"on_each_member's_sign": {"agree": 3, "disagree": 0}, "on_each_pair's_order": {"agree": 3, "disagree": 0}, "mean_difference": -0.283, "mean_absolute_difference_as_percent_of_the_mean_size": 12.2, "mean_absolute_difference_in_changes_between_members_as_percent_of_their_mean_size": 5.1}, "RPBE against r²SCAN+rVV10": {"on_each_member's_sign": {"agree": 3, "disagree": 0}, "on_each_pair's_order": {"agree": 3, "disagree": 0}, "mean_difference": -0.493, "mean_absolute_difference_as_percent_of_the_mean_size": 21.3, "mean_absolute_difference_in_changes_between_members_as_percent_of_their_mean_size": 5.1}}}]}